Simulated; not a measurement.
{"formula": "TaON", "space_group": "P2_1/c", "property": "electric field gradients and quadrupole couplings", "method": {"name": "r²SCAN", "program": "our DFT code", "known_error": "In our tests on 74 crystals, 83 quadrupole couplings of various elements lay typically 10% from the measured ones, and within 25% four times in five, though small ones can be far off."}, "notes": ["The gradients are for atoms at rest. Vzz is the tensor's principal value of largest size. A coupling is the size of eQVzz/h, for the isotope's tabulated quadrupole moment Q (Stone, IAEA, INDC(NDS)-0833, 2021).", "Spin–orbit coupling is left out, which can move the gradients at and beside Ta. In our tests it moved some heavy elements' by next to nothing, and Bi's in Bi₂Se₃ by over half.", "The remaining notes are on the crystal's structure and ground state.", "The gap in r²SCAN is typically 20 to 30% too narrow, by our tests."], "caution": "Some of these results are doubtful; see the notes after them.", "structure": {"cell": {"a": 4.971, "b": 5.035, "c": 5.186, "beta": 99.63}, "sites": [["Ta", "4e", 0.2069, 0.0453, 0.2839], ["O", "4e", 0.4378, 0.1742, 0.653], ["N", "4e", 0.0558, 0.744, 0.5211]], "relaxed_in": "r²SCAN", "starting_structure": "a measured one from the Crystallography Open Database"}, "values": {"sites": {"Ta": {"Vzz_1e21_V_per_m2": -13.6, "asymmetry": 0.75, "isotope": "181Ta", "quadrupole_coupling_size_MHz": 1042, "highest_NQR_line_MHz": 210}, "O": {"Vzz_1e21_V_per_m2": -2.97, "asymmetry": 0.91, "isotope": "17O", "quadrupole_coupling_size_MHz": 1.84, "highest_NQR_line_MHz": 0.493}, "N": {"Vzz_1e21_V_per_m2": 1.14, "asymmetry": 0.47, "Vzz_axis": "at 70° to its shortest bond (to Ta)", "isotope": "14N", "quadrupole_coupling_size_MHz": 0.564, "highest_NQR_line_MHz": 0.489}}}, "ground_state": {"method": "r²SCAN", "program": "our DFT code", "energy_above_hull_meV_per_atom": 0, "magnetic_order": "none"}, "notes_on_the_results": {"notes": ["By Löwdin's projections, N's p orbital along the axis of Vzz holds 1.41 electrons, and the two across it 1.43 each on average. These counts move charge from anions to cations, so they compare only between sites with like neighbours, and to about 0.03 electron. So small an imbalance says little about the gradient.", "Where the asymmetry is near 1, Vzz's sign and axis say little.", "The remaining notes are on the crystal's structure and ground state.", "Only estimates put some other structures of this formula higher, so one may still be lower. They rest partly on a stored DFT result in ABINIT's r²SCAN, shifted by a fit to the scale of our DFT code's r²SCAN, and partly on a structure that a learned potential relaxed, and DFT didn't."]}, "run_times": {"this_property": ["Our DFT code, r²SCAN single point with electric field gradients (12 atoms, 280 k-points): 14 s on 4 vCPUs (Intel Xeon).", "Our DFT code, r²SCAN single point (12 atoms, 280 k-points): 22 s on 4 vCPUs (Intel Xeon).", "Together these used 2.4 vCPU-minutes."]}}